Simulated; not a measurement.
{"formula": "LiMgBi", "space_group": "F-43m", "property": "refractive index and optical absorption", "method": {"name": "r²SCAN with spin–orbit coupling, by independent particles, with the shift that would give HSE06's gap without the coupling, and without excitons, local fields or phonons", "program": "dft", "known_error": "In our tests it missed 15 measured gaps of compounds of Tl, Pb or Bi by 0.4 eV on average, mostly too low, and eight refractive indices were 4% too high."}, "notes": ["Each transition is smeared by 0.1 eV, which limits how well an onset is placed.", "The remaining notes are on the crystal's structure and ground state.", "The ground state's two gaps alone don't show whether spin–orbit coupling has inverted the bands.", "Without spin–orbit coupling, the gap in r²SCAN+rVV10 of a compound of Pb, Bi or Po can be far wider than the real one, as it is in PbTe and Bi₂Te₃.", "With spin–orbit coupling a gap in r²SCAN+rVV10 is usually too narrow, unless the bands are inverted, so it needn't be nearer the real one than the gap without."], "caution": "Some of these results are doubtful; see the notes after them.", "structure": {"cell": {"a": 6.751}, "sites": [["Li", "4a", 0, 0, 0], ["Mg", "4b", 0.5, 0.5, 0.5], ["Bi", "4c", 0.25, 0.25, 0.25]], "relaxed_in": "r²SCAN+rVV10", "starting_structure": "a calculated one from the Materials Project"}, "values": {"refractive_index_at_long_wavelengths": 3.28, "electronic_permittivity": 10.8, "refractive_index_at_589_nm": 3.93, "abbe_number": null, "onset_of_direct_absorption_at_1_per_μm_eV": 0.72, "onset_above_band_gap_eV": 0.17, "onset_of_direct_absorption_at_10_per_μm_eV": 2.0, "direct_absorption_at_589_nm_per_μm": 13, "efficiency_of_an_ideal_solar_cell_0.5_μm_thick_by_direct_absorption_percent": 15.0}, "ground_state": {"method": "r²SCAN+rVV10", "program": "dft", "energy_above_hull_meV_per_atom": 0, "magnetic_order": "none"}, "notes_on_the_results": {"notes": ["Every transition is moved down by 0.01 eV, which without the coupling would make the least direct gap 1.12 eV, as in HSE06. The coupling narrows r²SCAN's least direct gap by 0.57 eV, to 0.56 eV, which the shift makes 0.55 eV. It narrows r²SCAN's band gap by 0.57 eV, and the same change turns the 1.12 eV in HSE06 into 0.55 eV.", "Up to 8 eV, the mean ε₂, smoothed, has a peak of 26 at 3.5 eV.", "Light of 589 nm lies above the direct gap, so the index there is the real part of a complex one, which we haven't tested and which can change fast with the wavelength. The index doesn't rise from 656 nm to 486, where it is 3.75 and 3.70, so it has no Abbe number.", "Sunlight (AM1.5G) offers 64.8 mA/cm² above the band gap of 0.55 eV, of which a film 500 nm thick on a mirror, with no reflection at its front, absorbs 57.4. With only the radiative loss of a perfect absorber with that gap, a film's efficiency would be 15.0%.", "Without the coupling, by the same functional and shift, absorption would reach 1 per μm at 1.21 eV, which is 0.09 eV above its band gap of 1.12 eV; at 589 nm the absorption would be 7.0 per μm and the index 3.80; a film's efficiency would be 29.8%."]}, "run_times": {"this_property": ["r²SCAN single point, 2 runs (3 atoms): 4 s (5×5×5 k-mesh) and 4 s (8×8×8 k-mesh) on 4 vCPUs (AMD EPYC).", "r²SCAN single point with band energies, 4 runs (3 atoms, 5×5×5 k-mesh): from 4 s (bands at 47 k-points) to 4 s (bands at 11 k-points) on 4 vCPUs (AMD EPYC), summing to 16 s.", "HSE06 single point with band energies (3 atoms, 6×6×6 k-mesh, bands at 1 k-point): 10 s on 16 vCPUs (AMD EPYC).", "r²SCAN+SOC single point with band energies (3 atoms, 5×5×5 k-mesh, with a search for the band edges over many further k-points): 4 s on 4 vCPUs (AMD EPYC).", "r²SCAN+SOC ground state and band symmetries (3 atoms, 6×6×6 k-mesh): 5 s on 16 vCPUs (AMD EPYC).", "r²SCAN+SOC single point with independent-particle optics (3 atoms, 7×7×7 k-mesh, 35×35×35 k-mesh for the optics, 30 empty bands): 2.1 min on 16 vCPUs (AMD EPYC).", "r²SCAN single point with independent-particle optics (3 atoms, 7×7×7 k-mesh, 35×35×35 k-mesh for the optics, 15 empty bands): 27 s on 16 vCPUs (AMD EPYC).", "r²SCAN single point with independent-particle optics (3 atoms, 6×6×6 k-mesh, 15 empty bands): 7 s on 4 vCPUs (AMD EPYC).", "Together these used 47 vCPU-minutes."]}}